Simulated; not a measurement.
{"formula": "Na3Fe(CO3)(PO4)", "space_group": "P2_1/m", "property": "surface energy and band edges", "of": {"face": "(1 0 0)", "termination": "O, with O at 0.59 Å and NaFeO2 at 0.90 Å beneath it as cut"}, "method": {"name": "r²SCAN+U (U = 2.5 eV on Fe) on a slab, with HSE06 for the band edges that are marked so", "program": "dft", "known_error": "Magnets with a gap are untested, and on ten faces of other crystals ionisation energies were on average 0.8 eV too low in r²SCAN and 0.4 eV off in HSE06, and up to 1.7 and 1.1 too low. No slab in those tests had a U."}, "notes": ["The slab was started in the crystal's magnetic order, and no other was tried at the face.", "The moments are sizes, for each element's outermost atoms, however deep those lie. Each is within a sphere whose radius is about 0.4 of its atom's shortest bond, so a change in that bond at the face changes the value by that alone.", "The cut breaks 20.4 Na–O (2.34 to 2.67 Å) and 3.4 Fe–O (2.12 Å) bonds per nm², besides 3.4 Na–C (2.88 Å) contacts, for the two new faces together.", "The slab is bare and stoichiometric. A learned potential (PET-OMat) chose its cut and starting positions, from which r²SCAN+U relaxed it, with its middle held. A reconstruction may have been missed.", "The remaining notes are on the crystal's structure and ground state.", "In our tests on oxides, the gap in r²SCAN with a U missed measured ones by 0.5 eV on average, and was about as often too wide as too narrow.", "r²SCAN+U can choose the wrong magnetic order, or give one to a crystal that really has none."], "caution": "Some of these results are doubtful; see the notes after them.", "structure": {"cell": {"a": 5.137, "b": 6.559, "c": 8.983, "beta": 89.43}, "sites": [["Na", "2e", 0.2337, 0.25, 0.4179], ["Na", "4f", 0.2499, 0.5007, 0.7626], ["Fe", "2e", 0.7803, 0.25, 0.853], ["C", "2e", 0.7266, 0.25, 0.5585], ["P", "2e", 0.3001, 0.25, 0.0874], ["O", "2e", 0.1659, 0.25, 0.9361], ["O", "2e", 0.5172, 0.25, 0.6388], ["O", "2e", 0.5987, 0.25, 0.0644], ["O", "2e", 0.7144, 0.25, 0.4159], ["O", "2e", 0.9499, 0.25, 0.6234], ["O", "4f", 0.222, 0.0621, 0.1825]], "relaxed_in": "r²SCAN+U (U = 2.5 eV on Fe)", "starting_structure": "a measured one from the Crystallography Open Database", "slab": {"atoms": 208, "thickness_A": 20.5, "surface_cell": {"a": 8.98, "b": 13.12, "gamma": 90.0}}}, "values": {"surface_energy_J_per_m2": 0.49, "ionisation_energy_eV": 4.99, "electron_affinity_eV": 1.51, "ionisation_energy_hse06_eV": 5.24, "electron_affinity_hse06_eV": 1.2, "gap_at_face_eV": 3.48, "tensile_surface_stress_averaged_over_directions_N_per_m": 0.1, "outer_atoms_move_out_from_slab_middle_A": {"O": -0.05}, "moment_within_spheres_of_topmost_atoms_μB": {"Fe": 3.43}, "their_moment_within_spheres_in_the_crystal_μB": {"Fe": 3.46}}, "ground_state": {"method": "r²SCAN+U", "program": "dft", "energy_above_hull_meV_per_atom": 0, "magnetic_order": "antiferromagnetic"}, "notes_on_the_results": {"notes": ["Those differ slightly, which adds to the error of any difference between the runs, and can by itself fail a check.", "In HSE06 the crystal and the slab may have their open shells in different states, so its band edges are less sure.", "In the slab's middle, the orbitals that have a U started from the crystal's own filling. Near its faces they went on from a thinner slab's, which had started from that too. The free atoms were slightly shaken. Some or all of the outer Fe ions ended in another filling than the crystal's. The outer ions' other fillings weren't searched, and one may lie lower."]}, "run_times": {"this_property": ["The learned potential PET-OMat, first guess at the structure, which DFT may not use (52 atoms): 19 s on 4 vCPUs (AMD EPYC).", "The learned potential PET-OMat, screening and relaxations of candidate slabs, 6 runs: from 8 s (at most 96 atoms) to 24 min (at most 200 atoms, 10 faces) on 16 vCPUs (AMD EPYC), summing to 36 min.", "r²SCAN+U relaxation in a fixed cell, 10 runs (spin-polarised): from 1.8 min (52 atoms, 24 k-points, 6 steps) to 40 min (208 atoms, 4 k-points, cell with vacuum, 9 steps) on 16 vCPUs (Intel Xeon), summing to 2.3 h.", "r²SCAN+U single point, 15 runs (spin-polarised): from 28 s (52 atoms, 3×3×3 k-mesh) to 9.1 min (156 atoms, 9 k-points, cell with vacuum) on 16 vCPUs, summing to 46 min.", "r²SCAN+U single point with band energies, 6 runs (spin-polarised): from 21 s (52 atoms, 12 k-points, bands at 1 k-point) to 26 min (208 atoms, 6 k-points, bands at 17 k-points, cell with vacuum) on 16 vCPUs (Intel Xeon), summing to 61 min.", "HSE06 single point with band energies (52 atoms, 12 k-points, bands at 3 k-points, spin-polarised): 2.4 min on 32 vCPUs (Intel Xeon).", "HSE06 single point, 2 runs (spin-polarised, cell with vacuum): 2.1 h (104 atoms, 4 k-points) and 7.0 h (156 atoms, 2 k-points) on 32 vCPUs (Intel Xeon).", "r²SCAN+U relaxation in a fixed cell, with its SCF unconverged (104 atoms, 4 k-points, spin-polarised, cell with vacuum): 23 min on 16 vCPUs (Intel Xeon).", "r²SCAN+U relaxation in a fixed cell (104 atoms, 4 k-points, spin-polarised, cell with vacuum, 7 steps): 2.2 h on 32 vCPUs (Intel Xeon).", "HSE06 single point, unfinished, 2 runs (104 atoms, 4 k-points, spin-polarised, cell with vacuum): 13 to 19 h each on 32 vCPUs (Intel Xeon).", "Together these used 1445 vCPU-hours.", "These runs were for 4 cuts of its faces together."]}}